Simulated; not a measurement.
{"formula": "ScRuSn", "space_group": "I4/mmm", "property": "Bader charges", "method": {"name": "r²SCAN, with Bader's analysis of the density", "program": "our DFT code", "known_error": "In our tests on over 100 crystals, our DFT code's and VASP's mean charges of an element differed by 0.01 e in the median, and by about 0.3 e at most, in perchlorates, where our DFT code's match a calculation with all the electrons."}, "notes": ["A Bader charge is not an oxidation state: in a salt it's usually smaller, and in an alloy it also counts how the atoms share the space.", "Our own script averages the atoms' charges, and gives any maximum of the density on a bond between two like atoms of a non-metal or metalloid to those atoms.", "Electrons between the atoms, as in an electride, count as an atom's unless the density has a maximum there.", "The values leave out spin–orbit coupling."], "structure": {"cell": {"a": 4.322, "c": 13.078}, "sites": [["Sc", "4e", 0, 0, 0.1294], ["Ru", "4c", 0, 0.5, 0], ["Sn", "4e", 0, 0, 0.371]], "relaxed_in": "r²SCAN", "starting_structure": "a calculated one from the Open Quantum Materials Database"}, "values": {"mean_charges_e": {"Sc": 1.55, "Ru": -1.05, "Sn": -0.5}, "mean_basin_volumes_Å3": {"Sc": 11.8, "Ru": 20.0, "Sn": 29.2}}, "ground_state": {"method": "r²SCAN", "program": "our DFT code", "energy_above_hull_meV_per_atom": 0, "magnetic_order": "none"}, "run_times": {"this_property": ["Our DFT code, r²SCAN single point with Bader charges (6 atoms, 800 k-points): 17 s on 4 vCPUs (AMD EPYC)."]}}